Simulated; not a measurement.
{"formula": "Cr(SO4)2", "space_group": "C2/m", "property": "relaxed structure and formation energy", "method": {"name": "r²SCAN+U+rVV10 (U = 1 eV on Cr)", "program": "dft", "known_error": "On oxides and halides with a U in our tests, it missed measured formation enthalpies by 0.03 eV per atom and volumes by 2% on average. Its competing phases and elements may have used any of our builds. Put on one zero, their energies agreed within 0.13 meV per atom in nine of ten, but about one magnetic run in fifty ended in another state."}, "notes": ["A learned potential took the relaxation's first steps, and DFT finished it. No distortion of lower symmetry was looked for, except any that an order of spins or orbitals brings, so the crystal may be unstable against one.", "The hull is built from a list of measured and predicted phases of these elements, in the same method. Most of those were relaxed by a learned potential and then loosely by DFT, which in a few left the potential's cell as it was.", "The energies of the metals with a U, and of O₂, F₂ and Cl₂, each have a shift that is fitted to measured formation enthalpies.", "A label such as O1 counts that element's sites, in the structure's order.", "The formation energy is relative to Cr's fitted energy, orthorhombic S₈ and O₂'s fitted energy.", "r²SCAN+U+rVV10 can choose the wrong magnetic order, or give one to a crystal that really has none."], "caution": "Some of these results are doubtful; see the notes after them.", "structure": {"cell": {"a": 9.007, "b": 6.751, "c": 4.52, "beta": 98.8}, "sites": [["Cr", "2a", 0, 0, 0], ["S", "4i", 0.2009, 0, 0.6551], ["O", "4i", 0.1643, 0, 0.3218], ["O", "4i", 0.3586, 0, 0.7458], ["O", "8j", 0.1178, 0.171, 0.7761]], "relaxed_in": "r²SCAN+U+rVV10 (U = 1 eV on Cr)", "before_relaxation": {"source": "a calculated one from the Alexandria database", "space_group": "C2/m", "cell": {"a": 8.865, "b": 8.474, "c": 4.594, "beta": 95.69}, "sites": [["Cr", "2a", 0, 0, 0], ["S", "4i", 0.2075, 0, 0.6313], ["O", "4i", 0.1741, 0, 0.3063], ["O", "4i", 0.3673, 0, 0.7136], ["O", "8j", 0.1228, 0.138, 0.759]]}}, "values": {"formation_energy_eV_per_atom": -1.469, "energy_above_hull_meV_per_atom": 120, "band_gap_eV": 0.0, "states_at_fermi_level_per_eV_per_atom": 0.2, "unenhanced_sommerfeld_coefficient_mJ_per_K2_per_mol_of_atoms": 0.47, "density_g_per_cm3": 2.99, "volume_Å3_per_atom": 12.34, "magnetic_order": "ferromagnetic", "kind_of_order_is_decided_in_this_method": false, "net_moment_μB_per_formula_unit": 2.0, "dimensions_of_bonding": 1, "is_polar": false, "nearest_neighbours_Å": {"S–O": 1.42, "Cr–O": 1.91}, "neighbours": {"Cr": "6 O (2 at 1.91 and 4 at 1.95 Å) [CrO₆ octahedron, angles 72 to 108°]", "S": "4 O (1 at 1.42, 1 at 1.49 and 2 at 1.52 Å)", "O1": "1 S at 1.49 Å and 1 Cr at 1.91 Å (S–O–Cr 143°)", "O2": "1 S at 1.42 Å", "O3": "1 S at 1.52 Å and 1 Cr at 1.95 Å (S–O–Cr 94°)"}, "lowest_mixture_of_other_formulas": [{"formula": "Cr2(SO4)3", "space_group": "R-3", "share_of_atoms": 0.773, "formation_energy_eV_per_atom": -1.772}, {"formula": "SO3", "space_group": "P2_1/c", "share_of_atoms": 0.182, "formation_energy_eV_per_atom": -1.204, "structure_is_from": "the Materials Project"}, {"formula": "O2", "share_of_atoms": 0.045}], "energy_above_that_mixture_meV_per_atom": 120}, "notes_on_the_results": {"notes": ["The states at the Fermi level are averaged over about 0.1 eV. Its bands overlap so little that this average may be what gives it most of them, so they and the Sommerfeld coefficient are only rough.", "The crystal's relaxation moved far from the starting structure.", "Through its 6 O, Cr shares edges with 2 S, and corners with 2 S. Through its 4 O, S shares an edge with 1 Cr, and a corner with 1 Cr.", "The strongest bonds, judged by their lengths, form chains, and the shortest contact between those is O–O at 3.04 Å.", "No other structure of this formula was found to lie lower.", "The magnetic order is undecided, since the lowest states are too close to rank with confidence.", "Occupations of the d shells' natural orbitals, out of 1 for each spin, with U = 1 eV on Cr: Cr, majority 0.98, 0.85, 0.71, 0.39, 0.34 and minority 0.30, 0.27, 0.14, 0.13, 0.05.", "The electrons with a U may settle in several states, and this is the lowest that a search found in this cell.", "It has no gap, as the valence and conduction bands overlap, by at least 0.09 eV.", "The crystal comes out as a metal with its U, which suits insulators: a U favours moments, and an order of charges or orbitals that would open a gap can be missed."]}, "run_times": {"relaxation_and_ground_state": ["The learned potential PET-OMat, first guess at the structure, which DFT may not use (11 atoms): 12 s on 4 vCPUs (AMD EPYC).", "r²SCAN+U+rVV10 single point, 13 runs (11 atoms): from 8 s (36 k-points, spin-polarised, light settings) to 24 s (54 k-points, spin-polarised) on 4 vCPUs (AMD EPYC), summing to 3.3 min.", "r²SCAN+U+rVV10 single point, 19 runs (spin-polarised, light settings): from 7 s (11 atoms, 192 k-points) to 22 s (22 atoms, 128 k-points) on 16 vCPUs (AMD EPYC), summing to 3.8 min.", "r²SCAN+U+rVV10 search for the lowest filling of the orbitals, 2 runs (11 atoms, spin-polarised, light settings): 12 s (30 k-points) and 45 s (16 k-points) on 4 vCPUs (AMD EPYC).", "r²SCAN+U+rVV10 relaxation, 7 runs (spin-polarised): from 13 s (22 atoms, 100 k-points, 2 steps) to 44 s (22 atoms, 100 k-points, 12 steps) on 16 vCPUs (AMD EPYC), summing to 3.2 min.", "r²SCAN+U+rVV10 single point with band energies, 4 runs (11 atoms, 720 k-points, spin-polarised): from 17 s (bands at 15 k-points) to 37 s (bands at 453 k-points) on 16 vCPUs (AMD EPYC), summing to 1.7 min.", "Together these used 2.6 vCPU-hours."]}}